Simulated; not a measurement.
{"formula": "Mg5Ni3O8", "space_group": "R-3m", "property": "refractive index and optical absorption", "method": {"name": "r²SCAN+U by independent particles, moved to HSE06's gap, without excitons, local fields, phonons or spin–orbit coupling", "program": "dft", "known_error": "We have no test on magnets, and in our tests on 54 other crystals with direct gaps over 1.2 eV, it missed the refractive index measured below the gap by 3% on average."}, "notes": ["In a magnet one shift for all transitions is crude, and those within an ion's own shell, which colour many such crystals, are missing.", "The onsets share the error of HSE06's gap. In our tests on 44 magnetic insulators of 3d metals, HSE06 missed the measured gap, mostly an edge of absorption, by 0.7 eV on average, and was usually too wide.", "The remaining notes are on the crystal's structure and ground state.", "In our tests on oxides of divalent Mn or Ni, the gap in r²SCAN with a U was mostly too narrow, by up to 1.8 eV.", "r²SCAN+U can choose the wrong magnetic order, or give one to a crystal that really has none."], "structure": {"cell": {"a": 5.943, "c": 14.478}, "sites": [["Mg", "3a", 0, 0, 0], ["Mg", "3b", 0, 0, 0.5], ["Mg", "9d", 0.5, 0, 0.5], ["Ni", "9e", 0.5, 0, 0], ["O", "6c", 0, 0, 0.2492], ["O", "18h", 0.1658, 0.8342, 0.0842]], "relaxed_in": "r²SCAN+U (U = 2.4 eV on Ni)", "starting_structure": "a calculated one from the Alexandria database"}, "values": {"refractive_index_at_long_wavelengths": 1.83, "electronic_permittivity": 3.36, "refractive_index_at_589_nm": 1.86, "birefringence_at_long_wavelengths": 0.005, "birefringence_at_589_nm": 0.007, "abbe_number": 46, "onset_of_direct_absorption_at_1_per_μm_eV": 5.41, "onset_above_band_gap_eV": 0.17, "onset_of_direct_absorption_at_10_per_μm_eV": 5.64, "direct_absorption_at_589_nm_per_μm": 0, "efficiency_of_an_ideal_solar_cell_0.5_μm_thick_by_direct_absorption_percent": 0.0}, "ground_state": {"method": "r²SCAN+U", "program": "dft", "energy_above_hull_meV_per_atom": 8, "magnetic_order": "antiferromagnetic"}, "notes_on_the_results": {"notes": ["Every transition is moved up by 1.23 eV, which makes the least direct gap 5.35 eV, as in HSE06. The band gap in HSE06 is 5.24 eV, and without phonons nothing is absorbed between the two.", "The transition across r²SCAN+U's least direct gap is forbidden or nearly so: its Kane energy 2|p|²/m is under 0.01 eV. The first transition at that point whose mean Kane energy is 1 eV or more lies 2.46 eV higher.", "The polarisations' onsets lie close together: their spread, from where one reaches 1 per μm to where all do, is 0.07 eV.", "Up to 12 eV, the mean ε₂, smoothed, has peaks of 2.2 at 6.2 eV, 3.1 at 7.5 eV and 2.3 at 9.6 eV."]}, "run_times": {"this_property": ["HSE06 single point with band energies (32 atoms, 25 k-points, bands at 5 k-points, spin-polarised): 68 s on 16 vCPUs (AMD EPYC).", "r²SCAN+U single point with independent-particle optics, 2 runs (32 atoms, 200 k-points, spin-polarised): 49 s (1 k-point for the optics, 78 empty bands) and 21 min (105 empty bands) on 16 vCPUs.", "Together these used 6.1 vCPU-hours."]}}